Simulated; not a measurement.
{"formula": "RbVO2(HPO4)", "space_group": "Pbca", "property": "refractive index and optical absorption", "method": {"name": "r²SCAN by independent particles, moved to HSE06's gap, without excitons, local fields, phonons or spin–orbit coupling", "program": "dft", "known_error": "In our tests on 54 crystals with direct gaps over 1.2 eV, it missed the refractive index measured below the gap by 3% on average, while Abbe numbers were about a quarter too high, and absorption near the edge was often only half the measured."}, "notes": ["The onsets share the error of HSE06's gap. In our tests on 25 oxides of early transition metals to which it gave 2 to 4 eV, HSE06 missed the measured gap, mostly an edge of absorption, by 0.4 eV on average, and was usually too wide.", "The remaining notes are on the crystal's structure and ground state.", "In a chromate or an alkali metal's vanadate, the gap in r²SCAN can be too wide, as four were by 15 to 23% in our tests."], "structure": {"cell": {"a": 6.739, "b": 9.41, "c": 17.537}, "sites": [["Rb", "8c", 0.2332, 0.1885, 0.1039], ["V", "8c", 0.0195, 0.5441, 0.7575], ["H", "8c", 0.2237, 0.1056, 0.4509], ["P", "8c", 0.2039, 0.1069, 0.9023], ["O", "8c", 0.0263, 0.1233, 0.2697], ["O", "8c", 0.0331, 0.0528, 0.8512], ["O", "8c", 0.1022, 0.6167, 0.8549], ["O", "8c", 0.1521, 0.2434, 0.9415], ["O", "8c", 0.2229, 0.0981, 0.7253], ["O", "8c", 0.2361, -0.006, 0.9669]], "relaxed_in": "r²SCAN", "starting_structure": "a calculated one from the Materials Project"}, "values": {"refractive_index_at_long_wavelengths": 1.78, "electronic_permittivity": 3.17, "refractive_index_at_589_nm": 1.83, "refractive_index_at_589_nm_by_polarisation": {"along a": 1.94, "along b": 1.81, "along c": 1.74}, "birefringence_at_long_wavelengths": 0.167, "birefringence_at_589_nm": 0.202, "abbe_number": 21, "onset_of_direct_absorption_at_1_per_μm_eV": 3.93, "onset_above_band_gap_eV": 0.08, "onset_of_direct_absorption_at_10_per_μm_eV": 4.22, "direct_absorption_at_589_nm_per_μm": 0, "efficiency_of_an_ideal_solar_cell_0.5_μm_thick_by_direct_absorption_percent": 0.1}, "ground_state": {"method": "r²SCAN", "program": "dft", "energy_above_hull_meV_per_atom": 0, "magnetic_order": "none"}, "notes_on_the_results": {"notes": ["Every transition is moved up by 1.25 eV, which makes the least direct gap 3.85 eV, as in HSE06. That is also its band gap.", "The transition across r²SCAN's least direct gap, at Γ, is forbidden or nearly so: its Kane energy 2|p|²/m is under 0.01 eV. The first transition at that point whose mean Kane energy is 1 eV or more lies 0.69 eV higher.", "Some polarisation reaches 1 per μm at 3.89 eV, and at 4.52 eV all of them do, a spread of 0.63 eV. By axis, it is first reached at 3.93 eV along a, 4.52 eV along b and 3.89 eV along c.", "Up to 11 eV, the mean ε₂, smoothed by 0.1 eV, has 5 peaks, of which the lowest in energy and the most prominent are 2.9 at 4.6 eV, 2.2 at 5.8 eV, 2.5 at 7.1 eV and 2.6 at 7.9 eV."]}, "run_times": {"this_property": ["HSE06 single point with band energies (80 atoms, 6 k-points, bands at 6 k-points): 59 s on 32 vCPUs (Intel Xeon).", "r²SCAN single point with independent-particle optics (80 atoms, 24 k-points, 12-point k-mesh for the optics, 533 bands, k·p interpolation between the k-points): 94 s on 16 vCPUs (AMD EPYC).", "r²SCAN single point with independent-particle optics (80 atoms, 24 k-points, 1 k-point for the optics, 164 empty bands): 53 s on 16 vCPUs (AMD EPYC).", "Together these used 71 vCPU-minutes."]}}